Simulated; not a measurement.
{"fragment": "CCH2CHC", "formula": "C4H3", "covered_by": "O*, 4 in the cell, or 3.7 a nm²", "face": "Ir(211)", "about": "Part of a network of reactions for the thermal atomic layer deposition of Ir on itself. The slab was cut from the crystal at rev-vdW-DF2's lattice (a = 3.859 Å), and is 8.5 Å thick, with its lowest 50% of atoms held. It has (111) terraces three atoms wide, between (100) steps. In rev-vdW-DF2's tests of this slab with Cl, CO and an adatom, a finer k-mesh than the energies' moved an energy of adsorption by up to 0.008 eV (0.4%), a wider cell (where the site was the same) by 0.009 eV (0.5%), and more held layers by 0.02 eV (1.2%), where the percentages are of those energies' mean size.", "method": "Plane-wave PAW DFT in our DFT code. rev-vdW-DF2 made the structures and vibrations, from starts that learned potentials proposed, and r²SCAN+rVV10, optB88-vdW and RPBE are single points on those structures. optB88-vdW is close kin to rev-vdW-DF2, so their agreement shows little. RPBE has no dispersion, so it binds large fragments too weakly, to the slab and to each other. A star marks what is adsorbed. Energies are electronic, with no zero-point energy unless they say so. PET-MAD ran with D3 dispersion. The slab is Ir72, with its lowest 36 atoms held, in a cell of 1.09 nm² by 25 Å, with a dipole correction. Its k-mesh is 2×2 shifted for structures and 3×3 shifted for energies, which are extrapolated from a Gaussian smearing of 0.2 eV. Each energy had a search for lower electronic states. rev-vdW-DF2's also tested for a magnet, and the other methods have spin only where it found one. In a bond or a structure the slab's atoms are marked (s) and the layer's (l), and z is from the slab's highest atom under the layer alone. Atoms count as bonded within 1.22 times the sum of their covalent radii plus 0.1 Å, and hollows of different stacking aren't told apart. Wavenumbers are with the slab held still, so by the reduced mass the stretch of a bond to one of its atoms is too low, by up to about half where that atom is much the lighter. The layer is held still too, so the stretch of a heavy atom's bond to one of its light atoms can be several times too low. The layer's copies are spectators, and whatever the equation names is added to them. Every structure has that same count, which stay whole on the slab but are arranged anew, and its energy is taken against the layer alone, as its own search arranged it, which needn't be the lowest way. What is added can squeeze the spectators into the rest of a small cell, which can cost more than on a wide face at this coverage. Only a metal atom that is added, bare or in a complex, may bond to spectators, and not if one of its ligands is their like. Any other bond to one counts as another species, and so as another step. Whether such a layer would form, or last at a process's temperature, isn't tested here.", "the_layer_alone_in_rev-vdW-DF2": {"copies_by_their_bonds": {"O to 2 Ir": 4}}, "known_errors": ["Against 9 binding energies of H, O and small molecules on Ru, Rh and Ir, derived from measurements, the mean absolute error was 0.33 eV (29% of the mean size) in rev-vdW-DF2, 0.49 (43%) in r²SCAN+rVV10, 0.33 (29%) in optB88-vdW and 0.29 (25%) in RPBE. In rev-vdW-DF2, all of them were too strong. RPBE's error is mostly that of NH₃ and two alkanes, which it binds too weakly or not at all. In rev-vdW-DF2, 7 differences between them of over 0.2 eV (0.61 on average) were 25% off, and 100% had the right sign. So rev-vdW-DF2 missed our pass mark (0.2 eV and 25%, with differences under 50% off and 85% right in sign). Trends between faces are barely tested. No measured case had a halogen, a precursor or a large ligand, or was on Mo or a compound.", "That check is of clean faces. Among spectators only two values were checked, water's binding among O on Ru and CO's barrier to burning among O on Rh (with 0.44 of a layer, against the measured 0.5), and the mean absolute error was 0.18 eV (20% of the mean size) in rev-vdW-DF2, 0.33 (37%) in r²SCAN+rVV10, 0.18 (21%) in optB88-vdW and 0.27 (30%) in RPBE. These are too few for a pass.", "A lower arrangement may exist. A fragment that is no step's reactant has seldom had such a start.", "Of 161 random states and tops on covered faces, a search twice as long from another seed found one lower by over 0.1 eV for 29 (18%), by 1.12 eV at most, and only a higher one for 25. It found one for 1 of the 2 that had none.", "In 14 random cases with no spin in the narrower cells, VASP's r²SCAN+rVV10 gave the saddles' heights over their two ends within 0.008 eV of this program's on average (1.0% of their mean size), and 0.04 eV at worst."], "search": "The learned potential PET-MAD relaxed 68 starts, and then 48 changes to the lowest. Some were set aside, as it bonded to a spectator (8 starts); it broke up (3 starts); a spectator rose out of contact with the slab (1 start). Another learned potential relaxed the lowest again. DFT relaxed 5 of the proposed structures.", "reaction": "4 CH4(g) → CCH2CHC* + 6.5 H2(g)", "its_energy_eV": {"covered": {"rev-vdW-DF2": 3.89, "r²SCAN+rVV10": 4.19, "optB88-vdW": 4.11, "RPBE": 5.54, "range": "1.65 eV, 37% of their mean size (0.30 eV without RPBE)", "signs": "agree"}, "clean": {"rev-vdW-DF2": 3.23, "r²SCAN+rVV10": 3.51, "optB88-vdW": 3.36, "RPBE": 4.63}}, "rise_from_the_clean_face_eV": {"rev-vdW-DF2": 0.66, "r²SCAN+rVV10": 0.68, "optB88-vdW": 0.75, "RPBE": 0.91, "range": "0.25 eV, 33% of their mean size (0.09 eV without RPBE)", "signs": "agree"}, "in_rev-vdW-DF2": {"bonded": "C to 3 Ir; C to 1 Ir; C to 4 Ir", "bonded_on_the_clean_face": "C to 2 Ir; C to 1 Ir; C to 3 Ir", "bonds_to_the_slab_Å": {"C1–Ir(s)": [1.94, 2.03, 2.12], "C2–Ir(s)": [2.26], "C7–Ir(s)": [2.05, 2.14, 2.22, 2.25]}, "own_bonds_Å": {"C1–C2": 1.41, "C2–H3": 1.09, "C2–C4": 1.5, "C4–H5": 1.1, "C4–H6": 1.11, "C4–C7": 1.51}, "bader_charge_e": -0.52, "bader_charges_e": {"C1": -0.36, "C2": -0.05, "H3": 0.09, "C4": 0.07, "H5": 0.06, "H6": 0.06, "C7": -0.38}, "work_function_eV": {"the_layer_alone": 6.24, "with_it": 5.74}, "wavenumbers_cm-1": "203 287 317 336 357 405 484 612 739 836 904 958 1034 1122 1166 1242 1354 1392 2903 2956 3048", "to_the_nearest_spectators_Å": ["H3–O(l) 2.87", "C7–O(l) 3.12", "C7–O(l) 3.27"], "structure_Å": "C1 0.00 0.00 0.21; C2 -0.70 0.71 1.21; H3 -0.17 1.23 2.00; C4 -2.08 0.16 1.48; H5 -2.78 0.95 1.80; H6 -2.02 -0.59 2.29; C7 -2.57 -0.48 0.20; Ir(s) -0.97 -0.91 -1.33; Ir(s) 1.67 -0.05 -0.78; Ir(s) -0.60 1.77 -0.78; Ir(s) -3.07 0.80 -1.44; Ir(s) -4.52 -1.03 -0.06; Ir(s) -2.50 -2.68 -0.04; O(l) 1.16 3.65 1.18; O(l) -5.43 0.14 1.28; O(l) -1.26 -3.26 1.30"}, "run_times": ["a search for a fragment's layers with the learned potential PET-MAD (94 atoms): 4,144 s on 16 vCPUs (AMD EPYC).", "anneals by molecular dynamics, and relaxations with a learned potential, and not DFT (76 atoms): 67 s on one shared H100.", "relaxations with a learned potential, and not DFT, 2 runs (76 to 83 atoms): 1 s each on one shared H100.", "rev-vdW-DF2 relaxation of a slab in our DFT code, 10 runs (76 to 83 atoms): 75 to 367 s each on 16 vCPUs (AMD EPYC, Intel Xeon).", "rev-vdW-DF2 single point on a slab in our DFT code, with a search for lower electronic states, 3 runs (76 to 83 atoms): 44 to 456 s each on 16 vCPUs (AMD EPYC, Intel Xeon).", "a search for a fragment's poses with the learned potential PET-MAD (79 atoms): 410 s on 16 vCPUs (Intel Xeon).", "a search for a fragment's poses among spectators with the learned potential PET-MAD (83 atoms): 266 s on 16 vCPUs (AMD EPYC).", "r²SCAN+rVV10 single point on a slab in our DFT code, with a search for lower electronic states, 2 runs (76 to 83 atoms): 210 to 768 s each on 16 vCPUs (AMD EPYC, Intel Xeon).", "optB88-vdW single point on a slab in our DFT code, with a search for lower electronic states, 2 runs (76 to 83 atoms): 52 to 214 s each on 16 vCPUs (AMD EPYC, Intel Xeon).", "RPBE single point on a slab in our DFT code, with a search for lower electronic states, 2 runs (76 to 83 atoms): 50 to 65 s each on 16 vCPUs (AMD EPYC, Intel Xeon).", "rev-vdW-DF2 force constants of an adsorbate by finite differences in our DFT code, 2 runs (83 atoms): 307 to 561 s each on 16 vCPUs (AMD EPYC, Intel Xeon)."]}